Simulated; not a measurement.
{"formula": "BaUNbO6", "space_group": "P-31c", "property": "refractive index and optical absorption", "method": {"name": "r²SCAN+U by independent particles, moved to HSE06's gap, without excitons, local fields, phonons or spin–orbit coupling", "program": "dft", "known_error": "We have no test on magnets, and in our tests on 54 other crystals with direct gaps over 1.2 eV, it missed the refractive index measured below the gap by 3% on average."}, "notes": ["In a magnet one shift for all transitions is crude, and those within an ion's own shell, which colour many such crystals, are missing. With uranium, spin–orbit coupling could lower the edge by anything from almost nothing to about 1.2 eV, and no value from this spectrum is corrected for that. If p, d or f levels of uranium form a band edge, spin–orbit coupling mixes them, which can brighten a weak or forbidden transition, though not one that parity forbids, and can shrink the spread between polarisations. r²SCAN+U misplaces the f levels of uranium, so the transitions from or to them are unreliable.", "Spin–orbit coupling, which is left out, splits a partly filled f shell, and may change the gap and this spectrum markedly.", "The onsets share the error of HSE06's gap. We have no test on such magnets, and in our tests on four magnetic dioxides of actinides HSE06 missed the measured gap by 0.3 eV on average.", "The remaining notes are on the crystal's structure and ground state.", "The ground state's moments on uranium are the spins alone, without the orbital moments that spin–orbit coupling brings. The real moments on uranium, and their order, may be quite different, or they may vanish.", "In our tests on UO₂, CeO₂ and CeF₃, the gap in r²SCAN+U was about 1 to 3 eV too narrow (against the measured gaps in Chen and Kaltsoyannis, J. Phys. Chem. C 126, 11426, 2022; Lukens et al., Chemical Science, 2023; and Itoh et al., Journal of Luminescence, 2009).", "With spin–orbit coupling a gap in r²SCAN+U is usually too narrow, so it needn't be nearer the real one than the gap without.", "r²SCAN+U can choose the wrong magnetic order, or give one to a crystal that really has none."], "caution": "Some of these results are doubtful; see the notes after them.", "values": {"refractive_index_at_long_wavelengths": 1.98, "electronic_permittivity": 3.92, "refractive_index_at_589_nm": 2.03, "refractive_index_at_589_nm_by_polarisation": {"across c": 2.09, "along c": 1.9}, "birefringence_at_long_wavelengths": 0.162, "birefringence_at_589_nm": 0.181, "abbe_number": 29, "onset_of_direct_absorption_at_1_per_μm_eV": 4.86, "onset_above_band_gap_eV": 1.56, "onset_of_direct_absorption_at_10_per_μm_eV": 5.31, "direct_absorption_at_589_nm_per_μm": 0, "efficiency_of_an_ideal_solar_cell_0.5_μm_thick_by_direct_absorption_percent": 0.2}, "structure": {"cell": {"a": 5.632, "c": 11.124}, "sites": [["Ba", "2b", 0, 0, 0], ["U", "2c", "1/3", "2/3", 0.25], ["Nb", "2d", "2/3", "1/3", 0.25], ["O", "12i", 0.0198, 0.3917, 0.6509]], "relaxed_in": "r²SCAN+U (U = 1 eV on uranium)", "starting_structure": "a calculated one from the Alexandria database"}, "ground_state": {"method": "r²SCAN+U", "program": "dft", "energy_above_hull_meV_per_atom": 32, "magnetic_order": "ferromagnetic", "kind_of_order_is_decided_in_this_method": false}, "notes_on_the_results": {"notes": ["Every transition is moved up by 1.22 eV, which makes the least direct gap 3.32 eV, as in HSE06. The band gap in HSE06 is 3.30 eV, and without phonons nothing is absorbed between the two.", "The transition across r²SCAN+U's least direct gap, at M, is forbidden or nearly so: its Kane energy 2|p|²/m is under 0.01 eV. The first transition at that point whose mean Kane energy is 1 eV or more lies 2.23 eV higher.", "Direct absorption that is under 1 per μm, but can still matter in a thick piece, begins at the least direct gap of 3.32 eV.", "Some polarisation reaches 1 per μm at 4.38 eV, but from 4.46 to 4.85 eV none does, and only at 4.96 eV do they all. By axis, it is first reached at 4.86 eV across c and 4.38 eV along c. In between, the strongest absorption falls back to 0.12 per μm, at 4.78 eV.", "Up to 10 eV, the mean ε₂, smoothed by 0.1 eV, has peaks of 5.1 at 5.8 eV, 5.2 at 6.7 eV and 3.9 at 9.5 eV.", "A weaker band lies below the main absorption, and the onset at 1 per μm may be either's.", "The remaining notes are on the crystal's structure and ground state.", "The magnetic order is undecided, since the lowest states are too close to rank with confidence."]}, "run_times": {"this_property": ["HSE06 single point, 2 runs (18 atoms, 32 k-points, spin-polarised): 2.2 to 2.3 min each on 16 vCPUs (Intel Xeon).", "PBEsol+U single point, 2 runs (18 atoms, 12 k-points, spin-polarised): 15 to 19 s each on 4 vCPUs (Intel Xeon).", "PBEsol+U search for the lowest filling of the orbitals (18 atoms, 12 k-points, spin-polarised, light settings): 47 s on 4 vCPUs (Intel Xeon).", "r²SCAN+U single point with independent-particle optics, 2 runs (18 atoms, 196 k-points, spin-polarised): 45 s (1 k-point for the optics, 72 empty bands) and 16 min (106 empty bands, k·p interpolation between the k-points) on 16 vCPUs (Intel Xeon).", "Together these used 5.8 vCPU-hours."]}}